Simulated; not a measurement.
{"formula": "Mn2Pd5Pt", "space_group": "Pbam", "property": "orbital make-up of the electronic states", "method": {"name": "r²SCAN, with Löwdin's projections of the states", "program": "our DFT code", "known_error": "In our tests on 61 crystals, our DFT code and VASP agreed within 0.05 eV on a centre and 1 point on a share nine times in ten, but another choice of orbitals often changes a share by 10 to 60% of itself, and typically moves a centre by 0.1 eV, or by 0.3 for an early metal's d and 0.7 for a metal's p."}, "notes": ["Our DFT code projects the states on free atoms' orbitals, made orthogonal by Löwdin's method, and our own script averages over energy, so counts and shares are approximate.", "A shell's centre is the mean energy of the middle 80% of its filled states, over all its element's atoms, and its marks are the means around their 10% and 90% points. Its count includes its share of the bonds, so a formally empty shell has one too.", "Energies are from the Fermi level, and states are counted down to −12 eV. A shell may have gaps between its marks, so its centre is a mean and needn't be a level. Weight in a distant band can pull a mark far out, and the centre too.", "Densities of states are of both spins, and are converged to about 5%, except beside narrow peaks and in dips. Those at the Fermi level are averaged over about 0.1 eV, so beside a steep edge they take in its tail.", "The rest of the states lies in shells that aren't named, such as most elements' outer s, or in no orbital, as between the atoms. Most metals' empty p shells aren't projected on, so their neighbours' counts and shares take in part of that weight.", "These states are calculated without spin–orbit coupling, which would split Pt 5d.", "The remaining notes are on the crystal's structure and ground state.", "r²SCAN can give a metal moments that are too large, or that the real one lacks, and can choose the wrong order."], "values": {"filled_shells": {"Mn 3d": {"electrons_per_atom": 5.4, "centre_eV": -2.88, "lower_mark_eV": -4.8, "upper_mark_eV": -1.0}, "Pd 4d": {"electrons_per_atom": 9.3, "centre_eV": -2.76, "lower_mark_eV": -4.8, "upper_mark_eV": -0.8}, "Pt 5d": {"electrons_per_atom": 9.1, "centre_eV": -3.03, "lower_mark_eV": -5.1, "upper_mark_eV": -0.7}}, "states_at_the_fermi_level_per_eV_per_atom": 0.83, "mean_states_per_eV_per_atom_in_ranges_from_the_fermi_level": {"−1.5 to 0 eV": 1.36, "−0.3 to 0 eV": 0.9, "0 to 0.3 eV": 0.65, "0 to 1.5 eV": 0.3}, "shares_at_the_fermi_level_percent": {"Pd 4d": 61, "Pt 5d": 15, "Mn 3d": 7, "the rest": 17}, "states_at_the_fermi_level_per_eV_per_atom_of_its_element": {"Mn 3d": 0.23, "Pd 4d": 0.82, "Pt 5d": 0.97}}, "structure": {"cell": {"a": 5.518, "b": 11.03, "c": 3.906}, "sites": [["Mn", "4g", 0.249, 0.3757, 0], ["Pd", "2b", 0, 0, 0.5], ["Pd", "4g", 0.2501, 0.6251, 0], ["Pd", "4h", 0.0009, 0.2502, 0.5], ["Pt", "2d", 0, 0.5, 0.5]], "relaxed_in": "r²SCAN", "starting_structure": "a calculated one from the Alexandria database"}, "ground_state": {"method": "r²SCAN", "program": "our DFT code", "energy_above_hull_meV_per_atom": 2, "magnetic_order": "ferromagnetic"}, "notes_on_the_results": {"notes": ["Within 1.5 eV of the Fermi level the density of states, per eV and atom and averaged over about 0.1 eV, is highest (1.93) at the lower end of that range. Within 1.5 eV of the Fermi level it is lowest (0.16) at the upper end of that range."]}, "run_times": {"this_property": ["Our DFT code, r²SCAN single point with density of states (16 atoms, 252 k-points, 1,224-point k-mesh for the density of states, spin-polarised): 1.7 min on 16 vCPUs (AMD EPYC)."]}}